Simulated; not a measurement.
{"material": "amorphous Sr₀.₇La₀.₃O₀.₇N₀.₃ on monolayer WS₂", "family": "amorphous insulators on monolayer channels", "design": {"channel": "WS2", "host": "Sr", "guest": "La", "share": 0.3, "nitrogen": 0.3}, "what": "one periodic stack of amorphous Sr₀.₇La₀.₃O₀.₇N₀.₃ and monolayer WS₂, with two interfaces", "formula": "La16Sr38W12H8N18O39S24", "method": "A stack is periodic, with one perfect trigonal prismatic sheet of 12 formula units between the two faces of a film of the insulator. The film was melted and quenched alone by the learned potential PET-MAD, with every mass set to 25 u, and four hydrogens on each face, which extra anions balance (two H₂O in an oxide). Restraints kept it within 21 Å, the anions apart, and each hydrogen on an anion near its face. That potential, with D3's dispersion, laid the sheet on the film and set the stack's height. Then r²SCAN+rVV10 relaxed its atoms for up to about eight steps at Γ, and r²SCAN at one other k-point lined up the sheet and the film's middle by the potentials at their atoms. The insulator's edges are medians over 6 cells of the glass alone, which PET-MAD quenched and r²SCAN relaxed. They are from PBE0 with 1/ε∞ of exact exchange, in one snapshot of PET-MAD's zero-point and 300 K vibrations. The sheet is cut from the 2H crystal, as r²SCAN+rVV10 relaxes that. Its edges are the free sheet's in HSE06, each moved as spin–orbit coupling moves r²SCAN's. The code is our DFT code, but for the crystal, the spin–orbit shifts and the glass's ε∞, which are VASP's.", "check_against_measurements": {"summary": "This method failed its check, against 20 barriers for holes by photoemission on MoS₂ and WS₂ of one or more layers. A change of insulator was 1.31 eV off (root mean square), where 0.5 was allowed and predicting no change gives 1.28. The values were 1.0 eV off, and the worst, one each of TiO₂ and ZnO, 2.5 eV. Three changes of channel on silica were 0.95 eV off, against 0.57. Six conduction edges by internal photoemission were from 0.4 eV too low to 1.4 eV too high. These figures are from before hydrogen was tethered to the anions in the melt. The channel's gap, which the barrier for electrons subtracts, is unchecked, as are the density, the permittivity and the bonds.", "properties": {}}, "caveats": ["The barriers rest on the dipoles of the film's faces, which the potential and the assumed amount of hydrogen set, and the standard errors leave that out. The potential feels no long-range field, and nothing keeps a film unpolarised. So a stack's barriers are for the film's middle, between faces whose own can differ by 2 eV. An insulator that is grown on a sheet may meet it quite differently, and its screening of the sheet's gap isn't included.", "A stack has a gap if r²SCAN gives it over 0.3 eV at its one k-point. The others are averaged in, and the mean is unsound if they are the majority.", "By our own rule, a cell is partly crystallised if its cations' strongest Bragg peak is over half a perfect crystal's. Glassy ones have 0.15 to 0.4 of it, and some lie between.", "The hybrid's gaps of these glasses can miss those of real films by about 2 eV either way. Silica's is 9.9 eV against a measured 8.9 (Afanas'ev and Stesmans, 2000).", "The quick quench leaves defects in some films, such as molecules of water, or silicon with under four anions."], "caution": "Some of these results are doubtful; see the notes after them.", "this_stack": {"electron_barrier_ev": null, "hole_barrier_ev": null, "r2scan_gap_at_one_k_point_ev": 0.065}, "mean_of_all_stacks": {"electron_barrier_ev": null, "hole_barrier_ev": null, "percent_with_a_gap": 0.0}, "partly_crystallised": false, "strongest_bragg_peak_of_the_cations": 0.306, "closest_pair_across_without_hydrogen": {"atoms": "S–Sr", "angstrom": 2.99}, "hydrogens_on_no_anion": 0, "oxygens_with_two_or_more_hydrogens": 0, "quench_ps": 15.0, "structure_from_learned_potential": {"lattice_angstrom": [[10.97, 0.0, 0.0], [-5.485, 9.5, 0.0], [0.0, 0.0, 28.046]], "sites_fractional": [["W", 0.2038, 0.6713, 0.0474], ["S", 0.869, 0.3374, 0.9915], ["S", 0.8694, 0.3398, 0.1037], ["W", 0.3696, 0.0057, 0.048], ["S", 0.0364, 0.6711, 0.9906], ["S", 0.0369, 0.6731, 0.1001], ["W", 0.2019, 0.1719, 0.048], ["S", 0.868, 0.8392, 0.9915], ["S", 0.8701, 0.8394, 0.1038], ["W", 0.3687, 0.5044, 0.0495], ["S", 0.0356, 0.1725, 0.9921], ["S", 0.0356, 0.1717, 0.1036], ["W", 0.5369, 0.84, 0.0484], ["S", 0.2042, 0.5042, 0.9934], ["S", 0.2017, 0.5052, 0.1046], ["W", 0.5348, 0.3375, 0.0481], ["S", 0.2027, 0.006, 0.9924], ["S", 0.2012, 0.0035, 0.1034], ["W", 0.7046, 0.6733, 0.0484], ["S", 0.3687, 0.3393, 0.9924], ["S", 0.3679, 0.3371, 0.1043], ["W", 0.8687, 0.005, 0.0478], ["S", 0.5366, 0.6702, 0.9946], ["S", 0.5372, 0.6737, 0.1046], ["W", 0.7023, 0.1723, 0.048], ["S", 0.3694, 0.8387, 0.9918], ["S", 0.3691, 0.8382, 0.1034], ["W", 0.8686, 0.5036, 0.0468], ["S", 0.5358, 0.172, 0.9921], ["S", 0.5352, 0.1716, 0.1045], ["W", 0.0344, 0.839, 0.0468], ["S", 0.7009, 0.5047, 0.9925], ["S", 0.7036, 0.506, 0.1037], ["W", 0.0355, 0.3386, 0.0482], ["S", 0.7019, 0.0053, 0.992], ["S", 0.7029, 0.0064, 0.1039], ["Sr", 0.4302, 0.0735, 0.6899], ["Sr", 0.7786, 0.2682, 0.6331], ["Sr", 0.5617, 0.9357, 0.323], ["Sr", 0.1401, 0.3338, 0.6158], ["Sr", 0.7198, 0.7494, 0.8039], ["Sr", 0.1547, 0.388, 0.5016], ["O", 0.7716, 0.4975, 0.5936], ["O", 0.568, 0.3463, 0.6837], ["O", 0.9874, 0.3729, 0.5696], ["La", 0.8008, 0.2345, 0.3875], ["N", 0.7512, 0.4033, 0.2257], ["N", 0.2971, 0.6708, 0.5849], ["O", 0.7053, 0.9842, 0.4048], ["La", 0.0586, 0.6056, 0.8456], ["Sr", 0.1578, 0.5427, 0.3842], ["O", 0.8031, 0.6422, 0.7489], ["O", 0.6077, 0.9637, 0.2282], ["O", 0.9671, 0.9136, 0.433], ["N", 0.3292, 0.1185, 0.2269], ["Sr", 0.0763, 0.0751, 0.2527], ["Sr", 0.3714, 0.8691, 0.7785], ["N", 0.3205, 0.984, 0.4896], ["La", 0.2112, 0.7401, 0.4903], ["O", 0.4462, 0.8935, 0.8598], ["N", 0.9417, 0.4753, 0.687], ["O", 0.8679, 0.0224, 0.8018], ["Sr", 0.0764, 0.0119, 0.6508], ["Sr", 0.5166, 0.3332, 0.5947], ["O", 0.6355, 0.7679, 0.3145], ["O", 0.5198, 0.3805, 0.2912], ["La", 0.7399, 0.6067, 0.6663], ["La", 0.3494, 0.9097, 0.2165], ["O", 0.5912, 0.9973, 0.6505], ["Sr", 0.4172, 0.9541, 0.5873], ["O", 0.3508, 0.9201, 0.2954], ["O", 0.3122, 0.1066, 0.6149], ["N", 0.9385, 0.8154, 0.2353], ["La", 0.047, 0.3702, 0.728], ["La", 0.0514, 0.6134, 0.6156], ["O", 0.2865, 0.8136, 0.6848], ["O", 0.1589, 0.8649, 0.817], ["O", 0.9815, 0.653, 0.5143], ["Sr", 0.8768, 0.6501, 0.4282], ["La", 0.8518, 0.8929, 0.3527], ["O", 0.4815, 0.5494, 0.2143], ["O", 0.6119, 0.1919, 0.5604], ["Sr", 0.0627, 0.7343, 0.727], ["O", 0.5885, 0.1104, 0.7588], ["Sr", 0.6356, 0.1341, 0.8424], ["Sr", 0.3003, 0.9858, 0.8892], ["O", 0.2748, 0.4748, 0.3284], ["La", 0.1981, 0.9829, 0.4148], ["Sr", 0.9485, 0.6083, 0.1977], ["La", 0.3452, 0.3335, 0.8718], ["O", 0.9157, 0.1044, 0.3127], ["N", 0.8879, 0.7195, 0.8712], ["Sr", 0.7536, 0.9664, 0.5995], ["Sr", 0.2153, 0.093, 0.538], ["Sr", 0.873, 0.0282, 0.4769], ["Sr", 0.7006, 0.4641, 0.8831], ["O", 0.3016, 0.5974, 0.4617], ["N", 0.6338, 0.1849, 0.33], ["Sr", 0.7342, 0.3864, 0.7534], ["O", 0.0188, 0.2684, 0.4348], ["Sr", 0.8219, 0.4019, 0.5242], ["La", 0.0892, 0.0357, 0.7942], ["Sr", 0.7271, 0.0107, 0.7281], ["Sr", 0.7609, 0.4602, 0.3104], ["N", 0.9531, 0.1775, 0.6737], ["Sr", 0.1356, 0.2426, 0.362], ["Sr", 0.6788, 0.7659, 0.2303], ["O", 0.1321, 0.0161, 0.3333], ["O", 0.5297, 0.7626, 0.7498], ["Sr", 0.5465, 0.7547, 0.4385], ["Sr", 0.3478, 0.3075, 0.7216], ["O", 0.1667, 0.612, 0.7758], ["La", 0.4219, 0.7107, 0.6691], ["O", 0.6992, 0.3172, 0.4487], ["Sr", 0.8311, 0.235, 0.2609], ["O", 0.206, 0.0521, 0.7244], ["Sr", 0.5073, 0.5338, 0.3453], ["O", 0.0588, 0.282, 0.219], ["N", 0.612, 0.6987, 0.6187], ["O", 0.1812, 0.6893, 0.2304], ["Sr", 0.8569, 0.7452, 0.5567], ["La", 0.5004, 0.3569, 0.4573], ["O", 0.36, 0.2517, 0.3927], ["N", 0.9685, 0.7638, 0.6389], ["La", 0.4746, 0.6475, 0.5482], ["Sr", 0.2608, 0.5141, 0.2446], ["Sr", 0.5726, 0.0715, 0.485], ["Sr", 0.9976, 0.2492, 0.8544], ["N", 0.2086, 0.5105, 0.875], ["N", 0.6162, 0.5775, 0.4371], ["O", 0.5295, 0.5704, 0.8547], ["O", 0.9774, 0.0178, 0.5575], ["O", 0.9463, 0.4182, 0.3384], ["O", 0.1244, 0.098, 0.884], ["N", 0.1495, 0.7564, 0.4089], ["Sr", 0.4492, 0.7132, 0.9007], ["La", 0.4093, 0.157, 0.3166], ["Sr", 0.3446, 0.5578, 0.7945], ["Sr", 0.0917, 0.7749, 0.3089], ["N", 0.8621, 0.3842, 0.8341], ["N", 0.2139, 0.2876, 0.7976], ["O", 0.3494, 0.3541, 0.5324], ["N", 0.4793, 0.2338, 0.8671], ["O", 0.8628, 0.691, 0.3457], ["O", 0.2702, 0.4609, 0.6898], ["La", 0.5346, 0.3725, 0.2092], ["N", 0.6174, 0.8775, 0.5191], ["H", 0.9758, 0.8554, 0.2015], ["H", 0.2952, 0.1255, 0.1933], ["H", 0.0556, 0.2808, 0.1846], ["H", 0.6418, 0.9981, 0.1963], ["H", 0.881, 0.7607, 0.9031], ["H", 0.1826, 0.4971, 0.9105], ["H", 0.0656, 0.0417, 0.91], ["H", 0.9806, 0.7975, 0.8572]]}, "structure_after_r2scan": {"lattice_angstrom": [[10.97, 0.0, 0.0], [-5.485, 9.5, 0.0], [0.0, 0.0, 28.046]], "sites_fractional": [["W", 0.2599, 0.7228, 0.0495], ["S", 0.9169, 0.3944, 0.9935], ["S", 0.9182, 0.395, 0.1056], ["W", 0.4263, 0.0663, 0.0486], ["S", 0.0902, 0.7296, 0.9939], ["S", 0.092, 0.7348, 0.1026], ["W", 0.2522, 0.228, 0.0476], ["S", 0.9155, 0.8964, 0.9908], ["S", 0.9173, 0.8965, 0.1061], ["W", 0.414, 0.5709, 0.0494], ["S", 0.0834, 0.2292, 0.9928], ["S", 0.0856, 0.2272, 0.1035], ["W", 0.5887, 0.8982, 0.0495], ["S", 0.2478, 0.5592, 0.9916], ["S", 0.2488, 0.5581, 0.1081], ["W", 0.5861, 0.3872, 0.0488], ["S", 0.2541, 0.0613, 0.9932], ["S", 0.2522, 0.0607, 0.103], ["W", 0.7555, 0.7343, 0.0489], ["S", 0.4213, 0.4008, 0.9932], ["S", 0.4184, 0.3981, 0.1022], ["W", 0.9148, 0.0582, 0.0486], ["S", 0.5895, 0.7326, 0.9938], ["S", 0.5885, 0.7316, 0.1058], ["W", 0.747, 0.226, 0.0498], ["S", 0.4212, 0.8956, 0.9931], ["S", 0.4217, 0.8978, 0.1053], ["W", 0.9188, 0.5618, 0.0493], ["S", 0.5877, 0.2274, 0.991], ["S", 0.5851, 0.227, 0.1074], ["W", 0.0779, 0.8972, 0.048], ["S", 0.7514, 0.561, 0.9941], ["S", 0.7488, 0.5613, 0.1041], ["W", 0.0864, 0.3974, 0.0491], ["S", 0.7515, 0.0631, 0.9923], ["S", 0.7529, 0.0624, 0.1064], ["Sr", 0.4244, 0.0431, 0.6853], ["Sr", 0.7698, 0.2495, 0.6292], ["Sr", 0.536, 0.9395, 0.33], ["Sr", 0.1488, 0.3136, 0.6109], ["Sr", 0.7185, 0.7227, 0.8017], ["Sr", 0.1505, 0.3956, 0.4972], ["O", 0.7679, 0.4736, 0.5923], ["O", 0.5719, 0.3243, 0.682], ["O", 0.9709, 0.3367, 0.5678], ["La", 0.7848, 0.2402, 0.3884], ["N", 0.7305, 0.4025, 0.2213], ["N", 0.2832, 0.6091, 0.581], ["O", 0.6764, 0.992, 0.4115], ["La", 0.0532, 0.5745, 0.8439], ["Sr", 0.1532, 0.5661, 0.3706], ["O", 0.8119, 0.6279, 0.7443], ["O", 0.5841, 0.9504, 0.2343], ["O", 0.9267, 0.8976, 0.4345], ["N", 0.3038, 0.1173, 0.2295], ["Sr", 0.046, 0.0711, 0.2536], ["Sr", 0.367, 0.8447, 0.7812], ["N", 0.297, 0.9752, 0.4875], ["La", 0.205, 0.7353, 0.4802], ["O", 0.4462, 0.8636, 0.8612], ["N", 0.9431, 0.4552, 0.6835], ["O", 0.8635, 0.9918, 0.7993], ["Sr", 0.05, 0.9809, 0.6563], ["Sr", 0.5067, 0.3241, 0.5948], ["O", 0.5868, 0.7534, 0.3327], ["O", 0.5027, 0.3898, 0.2896], ["La", 0.7475, 0.5822, 0.6621], ["La", 0.3301, 0.905, 0.2204], ["O", 0.5901, 0.9769, 0.6497], ["Sr", 0.431, 0.9126, 0.5815], ["O", 0.3251, 0.9172, 0.2978], ["O", 0.281, 0.1497, 0.6286], ["N", 0.9027, 0.8077, 0.2384], ["La", 0.0388, 0.3439, 0.7241], ["La", 0.0624, 0.5915, 0.6108], ["O", 0.2836, 0.7821, 0.6721], ["O", 0.1614, 0.8362, 0.822], ["O", 0.9797, 0.6226, 0.5098], ["Sr", 0.8542, 0.6359, 0.4285], ["La", 0.825, 0.8916, 0.3574], ["O", 0.4562, 0.5505, 0.2113], ["O", 0.5797, 0.1703, 0.5605], ["Sr", 0.0707, 0.7128, 0.7228], ["O", 0.574, 0.0834, 0.7577], ["Sr", 0.6288, 0.1095, 0.8424], ["Sr", 0.2959, 0.9525, 0.8935], ["O", 0.2373, 0.4497, 0.3193], ["La", 0.1659, 0.9852, 0.4185], ["Sr", 0.9295, 0.6153, 0.1943], ["La", 0.3377, 0.3005, 0.8705], ["O", 0.877, 0.0955, 0.3144], ["N", 0.8808, 0.6929, 0.8709], ["Sr", 0.7541, 0.9431, 0.6014], ["Sr", 0.2041, 0.0727, 0.5469], ["Sr", 0.8525, 0.0255, 0.4821], ["Sr", 0.6953, 0.4382, 0.8862], ["O", 0.2895, 0.5899, 0.4438], ["N", 0.6099, 0.191, 0.3299], ["Sr", 0.7278, 0.3647, 0.7522], ["O", 0.9853, 0.2537, 0.4369], ["Sr", 0.8103, 0.378, 0.5224], ["La", 0.0878, 0.9996, 0.7951], ["Sr", 0.7182, 0.9879, 0.7284], ["Sr", 0.7426, 0.4623, 0.3075], ["N", 0.9451, 0.1441, 0.6732], ["Sr", 0.1013, 0.2381, 0.3627], ["Sr", 0.6433, 0.7481, 0.2464], ["O", 0.1002, 0.0161, 0.335], ["O", 0.5241, 0.7378, 0.7488], ["Sr", 0.5394, 0.7485, 0.4372], ["Sr", 0.3303, 0.2615, 0.7117], ["O", 0.1658, 0.5891, 0.774], ["La", 0.4212, 0.6789, 0.6695], ["O", 0.679, 0.3141, 0.4483], ["Sr", 0.7997, 0.2252, 0.2607], ["O", 0.1923, 0.9918, 0.7248], ["Sr", 0.4571, 0.5082, 0.3493], ["O", 0.0193, 0.2664, 0.2171], ["N", 0.6104, 0.6697, 0.6174], ["O", 0.1531, 0.6858, 0.2312], ["Sr", 0.8565, 0.7202, 0.5504], ["La", 0.4774, 0.3415, 0.4607], ["O", 0.3395, 0.2628, 0.3913], ["N", 0.9842, 0.746, 0.6306], ["La", 0.4837, 0.6256, 0.5446], ["Sr", 0.226, 0.5009, 0.238], ["Sr", 0.5506, 0.0627, 0.4811], ["Sr", 0.9932, 0.2153, 0.849], ["N", 0.2049, 0.4765, 0.8726], ["N", 0.6052, 0.5748, 0.4641], ["O", 0.5277, 0.5394, 0.8531], ["O", 0.9599, 0.9844, 0.5559], ["O", 0.9267, 0.4242, 0.3384], ["O", 0.1155, 0.0687, 0.8854], ["N", 0.1285, 0.7662, 0.4049], ["Sr", 0.4444, 0.6758, 0.8994], ["La", 0.3841, 0.1602, 0.317], ["Sr", 0.3384, 0.521, 0.7902], ["Sr", 0.0609, 0.7815, 0.3094], ["N", 0.8552, 0.3547, 0.8314], ["N", 0.2165, 0.2503, 0.7959], ["O", 0.3244, 0.3302, 0.5307], ["N", 0.4764, 0.2018, 0.8743], ["O", 0.8241, 0.6836, 0.3473], ["O", 0.2666, 0.4369, 0.6914], ["La", 0.5043, 0.3701, 0.2086], ["N", 0.5825, 0.8654, 0.5235], ["H", 0.9103, 0.8401, 0.2031], ["H", 0.2677, 0.1104, 0.195], ["H", 0.0143, 0.2619, 0.1827], ["H", 0.6193, 0.9716, 0.2019], ["H", 0.8633, 0.7333, 0.9015], ["H", 0.173, 0.4555, 0.9077], ["H", 0.0539, 0.0102, 0.9105], ["H", 0.9785, 0.7707, 0.8603]]}, "definitions": "The barrier for holes is the channel's valence edge less the insulator's, and that for electrons is the insulator's conduction edge less the channel's. By our own rule, the glass's valence edge passes over one filled level for every 20 anions, which in oxides usually puts it 0.2 to 0.7 eV under the highest, and with nitrogen can put it further. Its conduction edge passes over up to as many empty levels that are spread over fewer than ten atoms.", "notes_on_the_results": {"caveats": ["Half or more of this design's stacks partly crystallised, so its mean barriers aren't those of a wholly amorphous insulator."], "why_null": "Most of this design's stacks have no gap, so charge can cross their interfaces and pin the line-up. The mean barriers are left null, as are those of each stack with no gap."}, "run_times": ["r²SCAN and HSE06 on the channel in our DFT code, 2 runs (3 to 12 atoms): 22 to 28 s each on 16 vCPUs (AMD EPYC, Intel Xeon).", "melt, quench and vibrations of the glass with PET-MAD, 6 runs (100 atoms): 1,282 to 2,159 s each on 4 vCPUs (AMD EPYC).", "r²SCAN relaxation of the glass in our DFT code, 6 runs (100 atoms): 199 to 1,052 s each on 16 vCPUs (AMD EPYC, Intel Xeon).", "levels of the glass in our DFT code, once with HSE06 and twice with dielectric-dependent PBE0, 6 runs (100 atoms): 358 to 987 s each on 16 vCPUs (AMD EPYC, Intel Xeon).", "melt and quench of the film with PET-MAD, 16 runs (119 atoms): 1,651 to 2,405 s each on 4 vCPUs (AMD EPYC).", "relaxation of the sheet on the film with PET-MAD and D3, 16 runs (155 atoms): 292 to 1,172 s each on 4 vCPUs (AMD EPYC).", "r²SCAN+rVV10 relaxation of the stack in our DFT code, 16 runs (155 atoms): 101 to 219 s each on 16 vCPUs (AMD EPYC, Intel Xeon)."]}